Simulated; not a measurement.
{"formula": "CsMnPO3F3", "space_group": "P2_1", "property": "electric field gradients and quadrupole couplings", "method": {"name": "r²SCAN+U (U = 1.7 eV on Mn)", "program": "dft", "known_error": "In our tests on 74 crystals, none a known magnet or with a U, 83 quadrupole couplings lay typically 10% from the measured ones, but small ones can be far off, and in four salts with nearly degenerate d orbitals Fe's Mössbauer splittings were mostly 1.6 to 3 times too large."}, "notes": ["The gradients are for atoms at rest. Vzz is the tensor's principal value of largest size. A coupling is the size of eQVzz/h, for the isotope's tabulated quadrupole moment Q (Stone, IAEA, INDC(NDS)-0833, 2021). A site's number counts its element's sites in the structure's order.", "The gradients are those of the magnetic state, whose order, uneven filling of the orbitals or slight distortion can give a site a gradient or an asymmetry that the structure's symmetry forbids. Where it makes a site's atoms differ, the largest is given. An NQR line leaves out the hyperfine field of that order, which would split it.", "The remaining notes are on the crystal's structure and ground state.", "In our tests on oxides, the gap in r²SCAN with a U missed measured ones by 0.5 eV on average, and was about as often too wide as too narrow.", "r²SCAN+U can choose the wrong magnetic order, or give one to a crystal that really has none."], "caution": "Some of these results are doubtful; see the notes after them.", "structure": {"cell": {"a": 7.595, "b": 9.949, "c": 7.667, "beta": 100.17}, "sites": [["Cs", "2a", 0.2345, 0, 0.2896], ["Cs", "2a", 0.2576, 0.2478, 0.7848], ["Mn", "2a", 0.0228, 0.8708, 0.7655], ["Mn", "2a", 0.2624, 0.6295, 0.4646], ["P", "2a", 0.1641, 0.632, 0.0518], ["P", "2a", 0.3959, 0.3523, 0.3598], ["O", "2a", 0.0394, 0.7115, 0.9119], ["O", "2a", 0.114, 0.4861, 0.0507], ["O", "2a", 0.1784, 0.7034, 0.2308], ["O", "2a", 0.2045, 0.3045, 0.357], ["O", "2a", 0.4156, 0.5046, 0.3656], ["O", "2a", 0.4782, 0.7773, 0.5017], ["F", "2a", 0.0036, 0.5151, 0.3972], ["F", "2a", 0.1259, 0.7594, 0.5583], ["F", "2a", 0.2337, 0.9386, 0.8778], ["F", "2a", 0.3176, 0.5404, 0.6736], ["F", "2a", 0.3559, 0.6426, 0.0067], ["F", "2a", 0.4404, 0.3103, 0.1759]], "relaxed_in": "r²SCAN+U (U = 1.7 eV on Mn)", "starting_structure": "a measured one from the Crystallography Open Database"}, "values": {"sites": {"Cs1": {"Vzz_1e21_V_per_m2": -8.26, "asymmetry": 0.79, "isotope": "133Cs", "quadrupole_coupling_size_MHz": 0.685, "highest_NQR_line_MHz": 0.137}, "Cs2": {"Vzz_1e21_V_per_m2": -2.53, "asymmetry": 0.95, "isotope": "133Cs", "quadrupole_coupling_size_MHz": 0.21, "highest_NQR_line_MHz": 0.041}, "Mn1": {"Vzz_1e21_V_per_m2": -3.02, "asymmetry": 0.42, "Vzz_axis": "at 82° to its shortest bond (to F)", "isotope": "55Mn", "quadrupole_coupling_size_MHz": 24.1, "highest_NQR_line_MHz": 6.99}, "Mn2": {"Vzz_1e21_V_per_m2": -2.79, "asymmetry": 0.45, "Vzz_axis": "at 86° to its shortest bond (to F)", "isotope": "55Mn", "quadrupole_coupling_size_MHz": 22.3, "highest_NQR_line_MHz": 6.45}, "P1": {"Vzz_1e21_V_per_m2": 6.08, "asymmetry": 0.43}, "P2": {"Vzz_1e21_V_per_m2": 6.49, "asymmetry": 0.45}, "O1": {"Vzz_1e21_V_per_m2": 10.3, "asymmetry": 0.24, "isotope": "17O", "quadrupole_coupling_size_MHz": 6.35, "highest_NQR_line_MHz": 1.88}, "O2": {"Vzz_1e21_V_per_m2": 8.69, "asymmetry": 0.26, "isotope": "17O", "quadrupole_coupling_size_MHz": 5.38, "highest_NQR_line_MHz": 1.59}, "O3": {"Vzz_1e21_V_per_m2": 9.48, "asymmetry": 0.4, "isotope": "17O", "quadrupole_coupling_size_MHz": 5.87, "highest_NQR_line_MHz": 1.71}, "O4": {"Vzz_1e21_V_per_m2": 9.54, "asymmetry": 0.36, "isotope": "17O", "quadrupole_coupling_size_MHz": 5.9, "highest_NQR_line_MHz": 1.73}, "O5": {"Vzz_1e21_V_per_m2": 9.51, "asymmetry": 0.59, "isotope": "17O", "quadrupole_coupling_size_MHz": 5.89, "highest_NQR_line_MHz": 1.67}, "O6": {"Vzz_1e21_V_per_m2": 8.78, "asymmetry": 0.2, "isotope": "17O", "quadrupole_coupling_size_MHz": 5.44, "highest_NQR_line_MHz": 1.62}, "F1": {"Vzz_1e21_V_per_m2": 9.01, "asymmetry": 0.52}, "F2": {"Vzz_1e21_V_per_m2": 12.0, "asymmetry": 0.04}, "F3": {"Vzz_1e21_V_per_m2": 11.5, "asymmetry": 0.05}, "F4": {"Vzz_1e21_V_per_m2": 11.2, "asymmetry": 0.2}, "F5": {"Vzz_1e21_V_per_m2": 17.2, "asymmetry": 0.03}, "F6": {"Vzz_1e21_V_per_m2": 16.9, "asymmetry": 0.05}}}, "ground_state": {"method": "r²SCAN+U", "program": "dft", "energy_above_hull_meV_per_atom": 0, "magnetic_order": "antiferromagnetic", "kind_of_order_is_decided_in_this_method": false}, "notes_on_the_results": {"notes": ["By Löwdin's projections, Mn1's d orbitals hold 4.90 electrons, and dxy + dx²−y² − (dxz + dyz)/2 − dz² is −0.44, with z along the axis of Vzz; Mn2's d orbitals hold 4.91 electrons, and dxy + dx²−y² − (dxz + dyz)/2 − dz² is −0.45, with z along the axis of Vzz. These counts move charge from anions to cations, so they compare only between sites with like neighbours, and to about 0.03 electron. A positive imbalance makes Vzz more positive, but uneven p orbitals, which aren't counted, often outweigh it.", "Where the asymmetry is near 1, Vzz's sign and axis say little.", "The remaining notes are on the crystal's structure and ground state.", "The magnetic order is undecided, since the lowest states are too close to rank with confidence.", "The gap depends on the order: in r²SCAN+U and on the same k-points, another state, with a net moment of 4.0 μB per formula unit, has a gap that is 0.22 eV narrower.", "The electrons with a U may settle in several states, and this is the lowest that a search found in this cell."]}, "run_times": {"this_property": ["r²SCAN+U single point with electric field gradients (36 atoms, 72 k-points, spin-polarised): 3.8 min on 16 vCPUs (AMD EPYC).", "r²SCAN+U single point (36 atoms, 72 k-points, spin-polarised): 3.7 min on 16 vCPUs (AMD EPYC).", "Together these used 2.0 vCPU-hours."]}}